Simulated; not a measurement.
{"material": "amorphous HfAl₂O₅", "defect": "Sb in place of Hf", "method": "These results are calculated by density functional theory, in the hybrid HSE06 unless a key names another functional. The film is modelled by 6 periodic cells, with no surface, which were chosen from 8 for a low energy and a wide gap. First the learned potential PET-MAD-S 1.6 quenched them from the melt at about 70 K/ps, with springs to keep hot anions from pairing. r²SCAN then aged each by keeping whichever of over 100 local disturbances lowered it, and r²SCAN+rVV10 relaxed it to zero stress. Plain r²SCAN then relaxed its atoms once more. Each site is a random Hf atom of a cell. The film only relaxes about the defect, and isn't melted or annealed with it, so an impurity that was there during growth may be bonded otherwise. Our plane-wave PAW DFT code relaxed each charge at fixed volume and spin, first in r²SCAN (500 eV) from distorted starts and from the neighbouring charges' structures, and then in HSE06 (450 eV) from the best of those, at the k-point (¼, ¼, ¼), with Γ too for the band edges. Spin–orbit coupling and zero-point motion are left out. Charged cells have Kumagai and Oba's correction, and vertical levels that of Gake et al., both in our own code, with the film's dielectric constants from perturbation theory in r²SCAN, at Γ in one to three of its cells.", "known_error": "In our tests, mostly on vacancies, H and main-group guests in oxides and nitrides, a site's thermodynamic level in HSE06 moved by 0.05 eV in VASP at the same structures (root mean square), by 0.2 in a cell four times as large, and by 0.2 with 60% more starts, which moved a mean of six sites by 0.1. Most hardly moved, and a few by 1 eV or more. Those starts moved HSE06's vertical levels by 0.4 eV, and formation energies in both HSE06 and r²SCAN by 0.2, apart from two sites in Si₃N₄. Where we compared them, HSE06's gaps of such cells lay from about 1.5 eV under measured ones (SiO₂ and AlN) to about 1 over (Nb₂O₅), so whether a level near an edge is in a real film's gap isn't settled.", "check_against_measurements": "In HSE06, eleven vertical levels in amorphous oxides were 0.9 eV from measured absorption, photoemission and detrapping energies (root mean square), which misses our bar of 0.6, though an absorption also has the attraction that these leave out. The error in a change was 1.2 eV, against 2.1 for predicting none. HSE06's thermodynamic levels in two silicate glasses failed against redox potentials in melts: under 80% of pairs were in order, and changes were worse than predicting none. A melt compensates each charge and these cells don't, and the errors follow the defect's charge, by about 1 eV for each unit.", "definitions": "A level is the Fermi level at which two relaxed charges are equal in energy, whatever barrier lies between them. A vertical level keeps the atoms of its first charge, and has no attraction between electron and hole. Each method's edges are its own highest filled and lowest empty levels of the same cell with nothing added. They can be tail states, and they and the film's own traps can lie on the miscoordinated atoms that a fast quench leaves. U is the level at which a charge gains an electron less that at which it loses one. It is given only at sites where every carrier is on or beside the defect, and the spin on the Sb changes in both steps with no bond between anions made or broken, so its mean needn't be the difference of the mean levels. A carrier counts as spread if under about half of it lies in a sphere of 15 atoms' volume. So small a cell can't hold a shallow, hydrogen-like state. A state with no unpaired electron is spin-restricted. Each method has its own state of each charge, which is the lowest that it found, except that one with a spread carrier has to be 0.7 eV lower to count, and one with a carrier trapped elsewhere 0.5 eV. Charges that weren't tried can be lower, as the film itself can trap further carriers. A bond is any contact within 0.45 Å of the covalent radii's sum that no third atom bridges at over 80°. Formation energies have the Fermi level at the method's own valence edge, and exchange atoms with rhombohedral Sb and hcp Hf. They leave out what the glass itself gained, where undoing the defect shows a gain. If the Sb held all the change, its formal valence would be the charge plus 4. An atom's spin or share is that in its Voronoi cell.", "charges_tried": ["+1", "0", "−1"], "site": "1 of 6", "place_angstrom": [10.34, 6.63, 2.71], "bonds_of_the_Hf_that_was_there_in_r2scan": "O at 2.03, O at 2.06, O at 2.07, O at 2.10, O at 2.10, O at 2.10 Å", "the_host_cells_atoms_by_number_of_bonds_in_r2scan": {"Al": {"4": 7, "5": 19, "6": 2}, "Hf": {"5": 1, "6": 4, "7": 8, "8": 1}, "O": {"2": 2, "3": 48, "4": 20}}, "structure_before_relaxing_made_from_the_r2scan_host": {"lattice_angstrom": [[10.701, 0.429, -0.087], [0.432, 10.55, 0.058], [-0.091, 0.06, 11.03]], "positions_angstrom": {"Al1": [8.18, 1.33, 3.96], "Al2": [1.84, 8.14, 5.42], "Al3": [6.03, 7.65, 1.26], "Al4": [7.5, 6.1, 3.25], "Al5": [4.05, 1.26, 1.24], "Al6": [1.04, 1.0, 4.58], "Al7": [5.02, 3.07, 10.17], "Al8": [5.67, 1.06, 7.17], "Al9": [3.54, 5.79, 11.49], "Al10": [9.41, 4.62, 0.32], "Al11": [4.93, 4.91, 3.36], "Al12": [7.87, 7.43, 9.69], "Al13": [9.04, 1.75, 6.68], "Al14": [6.92, 3.25, 7.72], "Al15": [5.75, 8.58, 8.24], "Al16": [3.57, 0.97, 8.9], "Al17": [7.53, 7.32, 6.59], "Al18": [1.52, 2.68, 6.97], "Al19": [4.56, 9.72, 5.93], "Al20": [3.55, 9.8, 3.42], "Al21": [8.38, 9.15, 2.15], "Al22": [6.75, 5.09, 10.49], "Al23": [5.56, 7.41, 4.66], "Al24": [1.27, 4.99, 5.55], "Al25": [7.17, 3.0, 2.05], "Al26": [10.53, 2.21, 2.16], "Al27": [9.54, 9.46, 4.95], "Al28": [5.02, 1.67, 4.08], "Hf29": [1.59, 10.29, 7.63], "Hf30": [3.28, 8.94, -0.15], "Hf31": [6.68, 10.73, 10.71], "Hf32": [8.6, 4.65, 5.59], "Hf33": [10.26, 10.85, 10.45], "Hf34": [10.01, 4.77, 8.39], "Hf35": [0.98, 8.99, 2.26], "Hf36": [1.98, 3.88, 2.41], "Hf37": [4.54, 4.37, 6.23], "Hf38": [2.85, 7.07, 8.22], "Hf39": [10.35, 7.93, 7.48], "Hf40": [1.39, 2.87, 10.62], "Hf41": [0.49, 6.99, 10.68], "O42": [7.77, 4.12, 0.75], "O43": [2.21, -0.12, 9.38], "O44": [5.91, 6.91, 2.87], "O45": [2.28, 8.47, 3.8], "O46": [3.92, 5.57, 7.66], "O47": [8.78, 2.19, 2.43], "O48": [4.36, 7.45, 0.81], "O49": [1.09, 3.23, 8.57], "O50": [11.25, 6.41, 8.71], "O51": [6.91, 9.18, 9.52], "O52": [6.84, 9.27, 1.28], "O53": [7.34, 1.5, 7.35], "O54": [7.25, 6.62, 4.98], "O55": [9.96, 6.26, 0.68], "O56": [0.4, 1.39, 6.24], "O57": [4.9, 4.82, 10.82], "O58": [1.22, 8.4, 8.51], "O59": [2.63, 2.28, 1.32], "O60": [0.47, 9.01, 6.15], "O61": [5.11, 2.75, 7.21], "O62": [5.61, 2.14, 0.77], "O63": [2.95, 10.68, 4.95], "O64": [8.56, 2.8, 5.08], "O65": [6.7, 4.52, 6.45], "O66": [4.15, 0.7, 2.89], "O67": [4.6, 5.9, 4.83], "O68": [1.1, 2.42, 3.57], "O69": [1.18, 7.02, 1.69], "O70": [2.02, 4.62, 0.33], "O71": [8.42, 10.05, 3.61], "O72": [3.07, 8.68, 6.64], "O73": [6.48, 3.74, 9.33], "O74": [4.26, 8.16, 9.1], "O75": [5.04, 10.22, 7.71], "O76": [9.79, 9.53, 1.17], "O77": [8.03, 0.95, 10.65], "O78": [5.19, 0.65, 5.5], "O79": [3.66, 5.06, 2.17], "O80": [6.91, 6.78, 0.01], "O81": [4.58, 10.53, 11.15], "O82": [8.78, 3.42, 7.53], "O83": [1.17, 5.21, 3.82], "O84": [10.11, 3.74, 10.13], "O85": [3.32, 2.5, 9.88], "O86": [9.06, 6.25, 7.04], "O87": [5.36, 1.34, 9.22], "O88": [10.69, 4.52, 6.23], "O89": [0.11, 0.19, 3.27], "O90": [10.96, 1.52, 0.46], "O91": [6.58, 1.87, 3.36], "O92": [1.4, 6.61, 6.29], "O93": [8.47, 5.59, 9.7], "O94": [8.94, 0.54, 5.42], "O95": [8.76, 8.59, 6.32], "O96": [2.52, 6.86, 10.29], "O97": [2.85, 9.69, 1.76], "O98": [2.57, 1.3, 7.43], "O99": [10.47, 8.35, 3.78], "O100": [6.9, 7.16, 8.23], "O101": [4.43, 3.36, 4.22], "O102": [6.62, 4.52, 2.99], "O103": [9.51, 8.24, 9.44], "O104": [2.5, 3.84, 6.05], "O105": [8.4, 7.4, 2.43], "O106": [5.84, 8.25, 6.37], "O107": [10.1, 0.73, 8.36], "O108": [1.08, 8.97, 11.05], "O109": [10.76, 3.94, 1.51], "O110": [9.09, 5.32, 3.73], "O111": [4.79, 8.92, 4.29], "Sb112": [10.34, 6.63, 2.71]}}, "gap_in_hse06_ev": 5.98, "gap_in_r2scan_ev": 4.72, "levels": [{"charges": "+1/0", "above_valence_edge_in_hse06_ev": 3.78, "below_conduction_edge_in_hse06_ev": 2.2, "above_valence_edge_in_r2scan_ev": 2.89}, {"charges": "0/−1", "above_valence_edge_in_hse06_ev": 3.03, "below_conduction_edge_in_hse06_ev": 2.95, "above_valence_edge_in_r2scan_ev": 2.22}, {"charges": "+1/−1", "above_valence_edge_in_hse06_ev": 3.41, "below_conduction_edge_in_hse06_ev": 2.57, "above_valence_edge_in_r2scan_ev": 2.56}], "vertical_levels": [{"from_charge": "+1", "to_charge": "0", "above_valence_edge_in_hse06_ev": 5.42, "below_conduction_edge_in_hse06_ev": 0.56}, {"from_charge": "0", "to_charge": "+1", "above_valence_edge_in_hse06_ev": 2.02, "below_conduction_edge_in_hse06_ev": 3.96}, {"from_charge": "0", "to_charge": "−1", "above_valence_edge_in_hse06_ev": 4.56, "below_conduction_edge_in_hse06_ev": 1.42}, {"from_charge": "−1", "to_charge": "0", "above_valence_edge_in_hse06_ev": 1.53, "below_conduction_edge_in_hse06_ev": 4.45}], "u_by_charge_in_hse06_ev": {"0": -0.75}, "states_in_hse06": [{"charge": "+1", "unpaired_electrons": 0, "lowest_of_the_charges_tried_at_fermi_levels": "below 3.41 eV", "formation_energy_in_r2scan_ev": 5.28, "correction_included_in_hse06_ev": 0.07, "bonds_of_the_added_Sb": "O at 1.94, O at 1.95, O at 1.98, O at 2.00, O at 2.01, O at 2.04 Å", "unpaired_electrons_tried_in_either_method": [0], "starts": {"HSE06": 1, "r²SCAN": 8}, "largest_force_ev_per_angstrom": 0.017, "relaxed_positions_of_atoms_that_moved_over_0.15_angstrom": {"Al2": [1.7, 8.14, 5.37], "Al13": [8.98, 1.55, 7.06], "Al16": [3.54, 0.89, 9.09], "Al18": [1.71, 2.62, 7.03], "Al25": [7.35, 3.12, 2.22], "Al27": [9.52, 9.57, 5.09], "O43": [2.05, -0.1, 9.43], "O44": [6.03, 7.1, 2.87], "O55": [10.0, 6.14, 0.89], "O56": [0.59, 1.4, 6.26], "O62": [5.52, 2.02, 0.63], "O64": [8.27, 2.99, 4.82], "O69": [1.06, 7.05, 1.82], "O81": [4.5, 10.53, 10.97], "O94": [8.95, 0.73, 5.51], "O98": [2.71, 1.25, 7.52], "O99": [10.55, 8.3, 3.99], "O105": [8.54, 7.53, 2.48], "O109": [10.83, 3.81, 1.4]}}, {"charge": "0", "unpaired_electrons": 1, "carriers": "on or beside the defect", "formation_energy_in_r2scan_ev": 8.17, "bonds_of_the_added_Sb": "O at 2.03, O at 2.05, O at 2.06, O at 2.11, O at 2.19, O at 2.21 Å", "atoms_with_most_spin": [{"atom": "Sb112", "spin": 0.32}, {"atom": "O83", "spin": 0.14, "from_the_added_atom_angstrom": 2.2, "bonds": "Al at 1.73, Hf at 2.09, Sb at 2.21 Å"}, {"atom": "O110", "spin": 0.13, "from_the_added_atom_angstrom": 2.1, "bonds": "Al at 1.82, Hf at 2.04, Sb at 2.11 Å"}, {"atom": "O55", "spin": 0.1, "from_the_added_atom_angstrom": 2.2, "bonds": "Al at 1.76, Hf at 2.03, Sb at 2.19 Å"}], "unpaired_electrons_tried_in_either_method": [1], "starts": {"HSE06": 1, "r²SCAN": 11}, "largest_force_ev_per_angstrom": 0.027, "relaxed_positions_of_atoms_that_moved_over_0.15_angstrom": {"O83": [1.32, 5.22, 3.88]}}, {"charge": "−1", "unpaired_electrons": 0, "carriers": "on or beside the defect", "lowest_of_the_charges_tried_at_fermi_levels": "above 3.41 eV", "formation_energy_in_r2scan_ev": 10.39, "correction_included_in_hse06_ev": 0.22, "bonds_of_the_added_Sb": "O at 2.05, O at 2.11, O at 2.12, O at 2.18, O at 2.27 Å", "unpaired_electrons_tried_in_either_method": [0, 2], "starts": {"HSE06": 1, "r²SCAN": 19}, "largest_force_ev_per_angstrom": 0.021, "relaxed_positions_of_atoms_that_moved_over_0.15_angstrom": {"Al24": [1.42, 4.96, 5.68], "Hf36": [1.87, 4.0, 2.45], "O44": [5.99, 7.05, 2.87], "O83": [1.81, 5.15, 4.05], "O104": [2.59, 3.81, 6.29], "O110": [8.92, 5.18, 3.73]}}]}